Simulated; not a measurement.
{"formula": "Gd3NbO7", "space_group": "Pc", "property": "Mössbauer parameters", "of": {"nucleus": "155Gd"}, "method": {"name": "r²SCAN", "program": "dft", "known_error": "In our tests its isomer shifts missed 17 measured ones by 0.02 mm/s on average, of a range of 0.7."}, "notes": ["The parameters are for atoms at rest. Velocities are for the γ ray of 86.5 keV. The coupling is eQVzz, for the ground level's tabulated quadrupole moment Q of +1270 mb (Stone, IAEA, INDC(NDS)-0833, 2021). A site's number counts its element's sites in the structure's order.", "The isomer shift is against a source in SmPd₃, from the density at the nucleus by a straight line that is fitted to the measured shifts of 17 sites. Thirteen of those sites are in closely related silicides, and none is in an oxide. In our tests on three metals, Vzz was 0.4 to 1.6 times the measured one.", "Spin–orbit coupling is left out, which can move the gradients at and beside Gd. In our tests it moved some heavy elements' by next to nothing, and Bi's in Bi₂Se₃ by over half.", "The gradients are those of the magnetic state, whose order, uneven filling of the orbitals or slight distortion can give a site a gradient or an asymmetry that the structure's symmetry forbids.", "Where the asymmetry is near 1, the signs and Vzz's axis say little.", "The remaining notes are on the crystal's structure and ground state.", "In a wide-gap oxide of Ti, V, Nb, Ta, Mo or W, the gap in r²SCAN is typically 0 to 15% below the measured edge of absorption, by our tests.", "r²SCAN can choose the wrong magnetic order, or give one to a crystal that really has none."], "caution": "The crystal's structure or ground state is in some doubt; see the notes after the results.", "structure": {"cell": {"a": 8.136, "b": 5.625, "c": 7.661, "beta": 117.95}, "sites": [["Gd", "2a", 0, -0.0044, 0], ["Gd", "2a", 0.216, 0.4768, 0.925], ["Gd", "2a", 0.4596, 0.0336, 0.3705], ["Nb", "2a", 0.6799, 0.4696, 0.7449], ["O", "2a", 0.1255, 0.1167, 0.8066], ["O", "2a", 0.2082, 0.2859, 0.185], ["O", "2a", 0.4048, 0.2482, 0.6321], ["O", "2a", 0.5115, 0.268, 0.1157], ["O", "2a", 0.6728, 0.349, 0.5101], ["O", "2a", 0.7404, 0.185, 0.9055], ["O", "2a", 0.9183, 0.3873, 0.3539]], "relaxed_in": "r²SCAN", "starting_structure": "a calculated one from the Alexandria database"}, "values": {"sites": {"Gd1": {"isomer_shift_mm_per_s": 0.44, "quadrupole_coupling_mm_per_s": 5.05, "Vzz_1e21_V_per_m2": 11.5, "asymmetry": 0.96, "Vzz_axis": "at 15° to its shortest bond (to O)"}, "Gd2": {"isomer_shift_mm_per_s": 0.47, "quadrupole_coupling_mm_per_s": 13.21, "Vzz_1e21_V_per_m2": 30.0, "asymmetry": 0.78, "Vzz_axis": "at 75° to its shortest bond (to O)"}, "Gd3": {"isomer_shift_mm_per_s": 0.58, "quadrupole_coupling_mm_per_s": -5.37, "Vzz_1e21_V_per_m2": -12.2, "asymmetry": 0.48, "Vzz_axis": "at 32° to its shortest bond (to O)"}}, "mean_isomer_shift_mm_per_s": 0.5}, "ground_state": {"method": "r²SCAN", "program": "dft", "energy_above_hull_meV_per_atom": 116, "magnetic_order": "antiferromagnetic", "kind_of_order_is_decided_in_this_method": false}, "notes_on_the_results": {"notes": ["No hyperfine field is given, since in our tests at Eu and Gd its contact part was 3 to 8 times the whole measured field.", "The remaining notes are on the crystal's structure and ground state.", "The crystal's relaxation moved far from the starting structure.", "The crystal lies 116 meV per atom above another structure of this formula, one from the Materials Project in space group C222_1.", "The magnetic order is undecided, since the lowest states are too close to rank with confidence.", "The gap depends on the order: in r²SCAN and on the same k-points, another state, with a net moment of 7.0 μB per formula unit, has a gap that is 0.12 eV narrower."]}, "run_times": {"this_property": ["r²SCAN single point with electric field gradients (22 atoms, 144 k-points, spin-polarised): 2.6 min on 16 vCPUs (AMD EPYC)."]}}